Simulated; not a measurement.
{"formula": "CsCrI3", "space_group": "Pbcn", "property": "refractive index and optical absorption", "method": {"name": "r²SCAN+U+rVV10 by independent particles, moved to HSE06's gap, without excitons, local fields, phonons or spin–orbit coupling", "program": "dft", "known_error": "We have no test on magnets, and in our tests on 54 other crystals with direct gaps over 1.2 eV, it missed the refractive index measured below the gap by 3% on average."}, "notes": ["Spin–orbit coupling, which is left out, narrows the band gap by an estimated 0.08 eV, and may move the onsets by as much.", "The onsets share the error of HSE06's gap. In our tests on 44 magnetic insulators of 3d metals, HSE06 missed the measured gap, mostly an edge of absorption, by 0.7 eV on average, and was usually too wide.", "Coordinates of k are in the reciprocal axes of the conventional cell.", "The remaining notes are on the crystal's structure and ground state.", "In our tests on five chlorides and bromides, the gap in r²SCAN with a U was up to 1.5 eV too narrow.", "r²SCAN+U+rVV10 can choose the wrong magnetic order, or give one to a crystal that really has none."], "caution": "Some of these results are doubtful; see the notes after them.", "structure": {"cell": {"a": 8.145, "b": 13.855, "c": 6.936}, "sites": [["Cs", "4c", 0, 0.3357, 0.25], ["Cr", "4a", 0, 0, 0], ["I", "4c", 0, 0.841, 0.25], ["I", "8d", 0.25, 0.0858, 0.2122]], "relaxed_in": "r²SCAN+U+rVV10 (U = 1 eV on Cr)", "starting_structure": "a calculated one from the Materials Project"}, "values": {"refractive_index_at_long_wavelengths": 2.0, "electronic_permittivity": 4.02, "refractive_index_at_589_nm": 2.14, "refractive_index_at_589_nm_by_polarisation": {"along a": 2.18, "along b": 2.18, "along c": 2.06}, "birefringence_at_long_wavelengths": 0.023, "birefringence_at_589_nm": 0.122, "abbe_number": null, "onset_of_direct_absorption_at_1_per_μm_eV": 2.35, "onset_above_band_gap_eV": 0.04, "onset_of_direct_absorption_at_10_per_μm_eV": 2.45, "direct_absorption_at_589_nm_per_μm": 0, "efficiency_of_an_ideal_solar_cell_0.5_μm_thick_by_direct_absorption_percent": 8.6}, "ground_state": {"method": "r²SCAN+U+rVV10", "program": "dft", "energy_above_hull_meV_per_atom": 0, "magnetic_order": "antiferromagnetic"}, "notes_on_the_results": {"notes": ["Every transition is moved up by 1.28 eV, which makes the least direct gap 2.33 eV, as in HSE06. That is also its band gap, to within 0.02 eV.", "The transition across r²SCAN+U+rVV10's least direct gap, at the zone-boundary point k = (0, 0, 0.5), is forbidden or nearly so: its Kane energy 2|p|²/m is under 0.01 eV. No transition at that point up to 3.0 eV higher has a mean Kane energy of 1 eV.", "Some polarisation reaches 1 per μm at 2.33 eV, but from 2.71 to 3.41 eV none does, and only at 3.43 eV do they all. By axis, it is first reached at 2.35 eV along a, 2.33 eV along b and 3.43 eV along c. In between, the strongest absorption falls back to 0.00 per μm, at 2.86 eV.", "Up to 9 eV, the mean ε₂, smoothed by 0.1 eV, has peaks of 1.6 at 2.5 eV, 1.4 at 3.7 eV, 1.2 at 4.4 eV and 5.9 at 8.1 eV.", "The mean index doesn't rise from 656 nm to 486, where it is 2.10 and 1.83, so it has no Abbe number.", "Sunlight (AM1.5G) offers 8.8 mA/cm² above the band gap of 2.31 eV, of which a film 500 nm thick on a mirror, with no reflection at its front, absorbs 4.7. With only the radiative loss of a perfect absorber with that gap, a film's efficiency would be 8.6%. That is as uncertain as the absorption near the edge.", "The shift exceeds the gap that it corrects, so the strength of the absorption near the edge is uncertain. Where that absorption is strong, the index is uncertain too, even at long wavelengths. In a magnet one shift for all transitions is crude, and those within an ion's own shell, which colour many such crystals, are missing. If p, d or f levels of I form a band edge, spin–orbit coupling mixes them, which can brighten a weak or forbidden transition, though not one that parity forbids, and can shrink the spread between polarisations.", "A weaker band lies below the main absorption, and the onset at 1 per μm may be either's."]}, "run_times": {"this_property": ["HSE06 single point with band energies (20 atoms, 12 k-points, bands at 7 k-points, spin-polarised): 57 s on 32 vCPUs (AMD EPYC).", "r²SCAN+U+rVV10 single point with independent-particle optics (20 atoms, 48 k-points, 24-point k-mesh for the optics, 299 bands, k·p interpolation between the k-points, spin-polarised): 2.2 min on 16 vCPUs (AMD EPYC).", "r²SCAN+U+rVV10 single point with independent-particle optics (20 atoms, 48 k-points, 1 k-point for the optics, 55 empty bands, spin-polarised): 2.3 min on 16 vCPUs (Intel Xeon).", "Together these used 1.7 vCPU-hours."]}}